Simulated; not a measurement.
{"formula": "SmAu3Al7", "space_group": "R-3c", "property": "relaxed structure and formation energy", "method": {"name": "r²SCAN", "program": "our DFT code", "known_error": "On compounds of trivalent lanthanides with 4f in the core in our tests, it missed measured volumes by 1.5% and five formation enthalpies by 0.1 eV per atom on average. Its competing phases and elements may have used one too. Put on one zero, their energies agreed within 0.13 meV per atom in nine of ten, but about one magnetic run in fifty ended in another state."}, "notes": ["A learned potential took the relaxation's first steps, and DFT finished it. No distortion of lower symmetry was looked for, except any that an order of spins or orbitals brings, so the crystal may be unstable against one.", "The values with spin–orbit coupling rest on a further run, with no atom moved. All the others leave it out. The coupling's change in the states at the Fermi level is from a coarse mesh of k-points, which in our tests left it up to 0.06 per eV per atom off.", "The hull is built from a list of measured and predicted phases of these elements, in the same method. Most of those were relaxed by a learned potential and then loosely by DFT, which in a few left the potential's cell as it was.", "The states at the Fermi level are averaged over about 0.1 eV.", "A label such as Al1 counts that element's sites, in the structure's order.", "Our list of phases has no other structure of this formula, so none was compared.", "Sm is calculated as trivalent, with its 4f electrons held in the core, so their moment and levels are left out. Its PAW file is pslibrary's, regenerated with an added f projector that was set by agreement with VASP.", "Holding 4f in the core leaves false steps in formation energy from one lanthanide to the next. The energy above the hull mostly cancels these steps. A frozen 4f shell overstates the lanthanides' contraction. In our r²SCAN tests against measured cells, insulators' volumes were typically 2% too large with Pr or Nd and 1 to 2% too small with Dy to Tm, against 0.5% too large with Y, La or Lu.", "Its values with spin–orbit coupling are our DFT code's without it, plus the changes that VASP finds in r²SCAN, since our DFT code can't add it with our PAW files that hold 4f electrons in the core."], "values": {"formation_energy_eV_per_atom": -0.572, "energy_above_hull_meV_per_atom": 5, "band_gap_eV": 0.0, "states_at_fermi_level_per_eV_per_atom": 0.18, "unenhanced_sommerfeld_coefficient_mJ_per_K2_per_mol_of_atoms": 0.42, "density_g_per_cm3": 7.78, "volume_Å3_per_atom": 18.04, "magnetic_order_without_4f_moments": "none", "formation_energy_with_spin_orbit_eV_per_atom": -0.574, "band_gap_with_spin_orbit_eV": 0.0, "states_at_fermi_level_with_spin_orbit_per_eV_per_atom": 0.18, "dimensions_of_bonding": 3, "is_polar": false, "nearest_neighbours_Å": {"Au–Al": 2.58, "Sm–Au": 3.25}, "neighbours": {"Sm": "6 Au at 3.25 Å and 12 Al (6 at 3.30 and 6 at 3.38 Å)", "Au": "7 Al at 2.58 to 2.66 Å and 2 Sm at 3.25 Å", "Al1": "3 Au at 2.62 Å and 6 Al at 2.87 Å", "Al2": "3 Au (1 at 2.58, 1 at 2.61 and 1 at 2.66 Å), 5 Al (2 at 2.80, 1 at 2.87 and 2 at 2.89 Å) and 2 Sm at 3.30 and 3.38 Å"}, "lowest_mixture_of_other_formulas": [{"formula": "AuAl2", "space_group": "Fm-3m", "share_of_atoms": 0.545, "formation_energy_eV_per_atom": -0.483, "structure_is_from": "the Materials Project"}, {"formula": "SmAuAl3", "space_group": "I4mm", "share_of_atoms": 0.455, "formation_energy_eV_per_atom": -0.69, "structure_is_by_analogy": true}], "energy_above_that_mixture_meV_per_atom": 5}, "measured": ["Measured at an unlisted temperature: a = 8.056 Å and c = 20.974 Å (Latturner et al., Journal of Solid State Chemistry 170, 48, 2003; COD 1534433). The relaxed volume is 1.0% larger. In the measured cell, the relaxed fractional coordinates put every atom within 0.03 Å of its measured place.", "The measured magnetic order is antiferromagnetic, incommensurate, with k = (0.30, 0, 1.33), at 0.3 K, by neutron diffraction, on a single crystal (Higashinaka et al., arXiv:2605.00540, 2026). The calculation holds the 4f electrons of Sm in the core, and so leaves out their moments.", "The measured Néel temperature is 2.8 K, by muon spin rotation, on single crystals (Higashinaka et al., arXiv:2605.00540, 2026). The calculation holds the 4f electrons of Sm in the core, and so leaves out their moments.", "The measured direction of the moments is along c, from the magnetic susceptibility, on a single crystal (quoted by Higashinaka et al., arXiv:2605.00540, 2026). The calculation holds the 4f electrons of Sm in the core, and so leaves out their moments.", "A real order can be non-collinear, or repeat over a longer distance than any of the few arrangements that are calculated.", "Measured: volume 17.86 Å³/atom (diffraction)."], "structure": {"cell": {"a": 8.086, "c": 21.027}, "sites": [["Sm", "6b", 0, 0, 0], ["Au", "18e", 0.3235, 0, 0.25], ["Al", "6a", 0, 0, 0.25], ["Al", "36f", 0.01, 0.2045, 0.1371]], "relaxed_in": "r²SCAN", "before_relaxation": {"source": "a measured one from the Crystallography Open Database", "space_group": "R-3c", "cell": {"a": 8.056, "c": 20.974}, "sites": [["Sm", "6b", 0, 0, 0], ["Au", "18e", 0.3231, 0, 0.25], ["Al", "6a", 0, 0, 0.25], ["Al", "36f", 0.0113, 0.2079, 0.1368]]}}, "notes_on_the_results": {"notes": ["The formation energy is relative to rhombohedral Sm, fcc Au and fcc Al.", "The relaxed crystal is itself among the listed phases, one from the Materials Project, and the Materials Project or the COD lists a sample in its space group.", "No lower state came from starting with parallel spins."]}, "run_times": {"relaxation_and_ground_state": ["The learned potential PET-OMat, first guess at the structure, which DFT may not use (22 atoms): 16 s on 4 vCPUs (AMD EPYC).", "Our DFT code, r²SCAN single point, 2 runs (22 atoms): 20 s (108 k-points, light settings) and 21 s (3×3×3 k-mesh, spin-polarised) on 4 vCPUs (AMD EPYC).", "Our DFT code, r²SCAN single point, 3 runs (22 atoms): from 10 s to 20 s (both of those: 108 k-points, spin-polarised, light settings) on 16 vCPUs (AMD EPYC), summing to 49 s.", "Our DFT code, r²SCAN relaxation (22 atoms, 100 k-points, 5 steps): 13 s on 16 vCPUs (AMD EPYC).", "Our DFT code, r²SCAN single point with band energies (22 atoms, 5×5×5 k-mesh, bands at 65 k-points): 14 s on 16 vCPUs (AMD EPYC)."]}}